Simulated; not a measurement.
{"formula": "Nb2VC2", "space_group": "C2/m", "property": "surface energy and work function", "of": {"face": "(2 0 -1)", "termination": "Nb, with NbC2 at 0.09 Å beneath it as cut"}, "method": {"name": "r²SCAN on a slab", "program": "dft", "known_error": "In our r²SCAN tests, work functions were 0.2 eV too low on average and up to 0.7 (37 faces of 16 crystals), and five elements' mean surface energies within 21% of measurement; compounds' are untested."}, "notes": ["The surface stress is rough: in our test on one face of a metal, it went from 0.8 to 1.9 N/m with the mesh and the thickness.", "The slab is bare and stoichiometric. A learned potential (PET-OMat) chose its cut and starting positions, from which r²SCAN relaxed it. A reconstruction may have been missed, and no other thickness was tried."], "values": {"surface_energy_J_per_m2": 2.07, "work_function_eV": 3.9, "tensile_surface_stress_averaged_over_directions_N_per_m": 3.6, "outer_atoms_move_out_from_slab_middle_A": {"Nb": -0.12}}, "structure": {"cell": {"a": 9.778, "b": 4.514, "c": 6.032, "beta": 113.43}, "sites": [["Nb", "4i", 0.0163, 0, 0.2618], ["Nb", "4i", 0.3282, 0, 0.9068], ["V", "4i", 0.3512, 0, 0.3999], ["C", "4i", 0.1685, 0, 0.0886], ["C", "4i", 0.4968, 0, 0.7409]], "relaxed_in": "r²SCAN", "starting_structure": "a calculated one from the Alexandria database", "slab": {"atoms": 30, "thickness_A": 13.4, "surface_cell": {"a": 4.51, "b": 6.48, "gamma": 69.6}}}, "ground_state": {"method": "r²SCAN", "program": "dft", "energy_above_hull_meV_per_atom": 39, "magnetic_order": "none"}, "notes_on_the_results": {"notes": ["The cut breaks 21.9 Nb–Nb (3.05 to 3.11 Å), 14.6 Nb–C (2.13 to 2.24 Å) and 14.6 Nb–V (3.04 to 3.15 Å) bonds per nm², for the two new faces together."]}, "run_times": {"this_property": ["The learned potential PET-OMat, first guess at the structure, which DFT may not use (10 atoms): 9 s on 4 vCPUs (Intel Xeon).", "The learned potential PET-OMat, screening and relaxations of candidate slabs, 3 runs (at most 112 atoms): from 32 s (1 face) to 3.9 min (15 faces) on 16 vCPUs, summing to 5.3 min.", "r²SCAN relaxation in a fixed cell (50 atoms, 24 k-points, cell with vacuum, 5 steps): 39 s on 16 vCPUs (AMD EPYC).", "r²SCAN single point (50 atoms, 54 k-points, cell with vacuum): 3.4 min on 4 vCPUs (Intel Xeon 6975P-C).", "r²SCAN single point, 2 runs (10 atoms): 28 s (1,566 k-points) and 36 s (2,160 k-points) on 16 vCPUs (AMD EPYC).", "r²SCAN relaxation in a fixed cell, 2 runs (30 atoms, 64 k-points, cell with vacuum): 69 s (8 steps) and 82 s (6 steps) on 16 vCPUs (Intel Xeon).", "r²SCAN single point, 3 runs: from 39 s (10 atoms, 12×12×12 k-mesh) to 63 s (30 atoms, 144 k-points, cell with vacuum) on 16 vCPUs (Intel Xeon), summing to 2.5 min.", "Together these used 3.4 vCPU-hours.", "These runs were for 3 cuts of its faces together."]}}